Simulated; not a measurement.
{"material": "amorphous Y₇₀La₃₀ oxynitride with 36% N", "family": "amorphous high-κ oxides", "design": {"base": "Y", "second": "La", "second_percent": 30, "third": null, "third_percent": 0, "fourth": null, "fourth_percent": 0, "nitrogen": 36}, "nominal_atomic_percent": {"La": 13.21, "N": 20.15, "O": 35.82, "Y": 30.82}, "method": "One cell of this glass, which learned potentials quenched from the melt and DFT then relaxed. One cell's values scatter about the glass's. Springs kept the hot anions from pairing. So fast a quench leaves more disorder than a real glass has, and the composition may really crystallise or unmix. VASP then calculated the cells in r²SCAN+rVV10 at one k-point, without spin. A cell counts as relaxed if no force is over 0.15 eV/Å. A learned potential proposes how the ions follow a strain or a field, and directions in which it slides are pinned. That can leave one cell's modulus a fifth too high. The moduli are Voigt's averages, an upper bound. Neighbours are counted within 1.32 times the cation's usual distance to its three nearest anions, and their means are over the cations. The mean bond length averages each kind of bond's median. The formation energy is from the elements' crystals and molecules, whose runs had their own cutoff and k-meshes, with no correction. The electrons' responses are plain r²SCAN's. The spectrum is of independent electrons on a finer mesh, with the empty bands raised by HSE06's shift. Tauc's line is fitted where α is 30,000 to 200,000 per cm, and no gap is given where it ends well below the cells' lowest transitions. The index is at 633 nm, from ε∞ in a finite field, with that spectrum's dispersion.", "check_against_measurements": {"summary": "Against measurements on dense films and bulk glasses of oxides and oxynitrides, this method's mean error, and its root-mean-square error in a change, were: density 1% low and 5% (45 cases); Young's modulus 18% low and 21% (29 cases); index 1% high and 3% (34 cases); dielectric constant κ 3% low and 37% (76 cases); Tauc gap 13% low and 23% (31 cases, and 1 with no value). Over amorphous materials of all sorts, they were 1% high and 2% for 50 bond lengths, and 1% high and 13% for 53 coordination numbers. No formation energy or thermal conductivity was compared.", "properties": {"density": {"bar": "met", "least_change_taken_as_resolved": "12%"}, "Young's modulus": {"bar": "missed, with an error in a change of 21% (23% among films), against a bar of 11% and 64% for predicting no change", "least_change_taken_as_resolved": "26%"}, "refractive index": {"bar": "missed, with an error in a change of 4.1% among films, against a bar of 3.5% and 19% for predicting no change", "least_change_taken_as_resolved": "7%"}, "dielectric constant κ": {"bar": "missed, with an error in a change of 37% (45% among films), against a bar of 15% and 90% for predicting no change", "least_change_taken_as_resolved": "57%"}, "Tauc gap": {"bar": "missed, with an error in a change of 23%, against a bar of 9% and 39% for predicting no change", "least_change_taken_as_resolved": "26%"}, "mean bond length": {"bar": "missed, with an error in a change of 2.7% among films, against a bar of 2% and 22% for predicting no change", "least_change_taken_as_resolved": "4%"}, "mean coordination number": {"bar": "missed, with an error in a change of 13% (15% among films), against a bar of 10% and 69% for predicting no change", "least_change_taken_as_resolved": "17%"}}}, "known_limit": "In the comparison with measurements, five of nine films with much La or Zr had a calculated κ of 1.6 to 1.8 times the measured one, though two of LaLuO₃ had a third too little. So a rise in κ that comes from adding either may not be real.", "atoms_in_the_cell": {"La": 13, "N": 20, "O": 36, "Y": 31}, "density_g_per_cm3": 5.366, "youngs_modulus_gpa": 99.124, "mean_coordination": 5.614, "mean_bond_length_angstrom": 2.367, "formation_energy_ev_per_atom": -2.892, "bulk_modulus_gpa": 98.215, "shear_modulus_gpa": 37.215, "failures": [], "structure_from_the_learned_potential": {"cubic_cell_side_angstrom": 11.899, "positions_angstrom": {"La": [[3.768, 0.422, 2.62], [11.754, 11.11, 8.397], [7.861, 4.186, 7.302], [10.246, 0.626, 0.043], [4.973, 8.993, 5.615], [7.142, 2.504, 2.178], [4.26, 4.508, 0.96], [11.457, 2.252, 6.728], [7.157, 6.768, 1.57], [1.788, 4.292, 3.532], [5.76, 0.908, 5.97], [6.186, 10.242, 8.695], [2.501, 6.282, 6.67]], "N": [[4.361, 2.194, 7.739], [6.688, 6.011, 6.234], [4.278, 10.831, 7.265], [2.123, 8.48, 0.384], [2.389, 8.746, 5.925], [11.606, 2.046, 1.261], [2.179, 11.844, 0.882], [5.697, 3.049, 11.727], [8.64, 2.275, 0.341], [1.804, 10.353, 9.673], [7.3, 8.819, 6.895], [10.049, 4.246, 5.943], [1.729, 7.022, 9.122], [4.719, 8.121, 8.849], [7.543, 0.631, 4.073], [11.897, 8.329, 3.014], [10.587, 9.309, 9.533], [1.509, 0.693, 7.165], [11.737, 5.265, 11.38], [3.408, 4.673, 5.289]], "O": [[2.601, 6.052, 2.126], [10.429, 0.836, 4.923], [8.861, 6.937, 3.125], [5.762, 7.758, 3.56], [7.85, 8.207, 9.727], [9.168, 3.752, 3.05], [8.387, 9.639, 3.988], [10.594, 8.069, 0.265], [4.752, 11.648, 10.312], [4.981, 6.912, 0.535], [9.495, 6.136, 8.541], [6.023, 0.482, 1.53], [6.782, 3.175, 5.417], [6.469, 4.941, 9.233], [8.633, 5.425, 0.13], [5.012, 10.814, 4.322], [10.854, 10.99, 1.868], [11.674, 5.097, 2.531], [7.082, 2.239, 9.403], [2.92, 2.789, 1.916], [3.513, 5.023, 10.559], [2.472, 2.502, 10.151], [1.525, 11.336, 3.674], [0.571, 6.23, 5.402], [10.647, 0.901, 9.545], [6.043, 4.725, 2.523], [3.641, 1.268, 4.892], [4.439, 10.032, 1.649], [7.883, 9.168, 1.189], [0.839, 2.517, 4.713], [7.92, 11.361, 10.463], [0.982, 4.24, 7.646], [10.639, 9.967, 6.506], [10.013, 7.288, 5.86], [9.102, 2.009, 7.036], [7.506, 11.642, 7.256]], "Y": [[11.123, 5.645, 7.13], [7.586, 3.801, 10.906], [0.141, 8.449, 5.205], [8.833, 2.412, 4.794], [2.775, 2.714, 6.317], [1.415, 4.729, 9.828], [0.594, 6.786, 1.347], [10.377, 3.898, 1.122], [1.715, 1.968, 0.269], [9.41, 8.457, 7.803], [0.61, 8.556, 10.466], [0.97, 10.098, 1.935], [6.542, 6.984, 8.334], [4.778, 3.416, 9.543], [8.873, 11.133, 5.483], [6.678, 10.628, 2.785], [2.882, 9.161, 8.126], [8.877, 9.451, 11.046], [3.304, 10.457, 11.588], [3.65, 7.154, 10.573], [6.345, 0.852, 11.313], [10.003, 6.437, 10.703], [10.276, 5.552, 4.101], [7.845, 7.624, 5.066], [5.561, 4.878, 4.727], [11.856, 0.984, 3.314], [8.581, 0.891, 8.773], [3.151, 0.61, 8.818], [3.886, 7.959, 2.066], [2.563, 11.329, 5.655], [9.812, 8.945, 2.378]]}}, "structure_relaxed_by_dft": {"cubic_cell_side_angstrom": 11.88, "positions_angstrom": {"La": [[3.758, 0.4, 2.599], [11.76, 11.116, 8.392], [7.773, 4.131, 7.266], [10.233, 0.651, 0.044], [4.969, 8.927, 5.599], [7.112, 2.537, 2.195], [4.229, 4.515, 0.956], [11.45, 2.228, 6.739], [7.119, 6.79, 1.565], [1.747, 4.35, 3.537], [5.773, 0.894, 5.95], [6.171, 10.227, 8.705], [2.487, 6.234, 6.688]], "N": [[4.376, 2.2, 7.7], [6.684, 6.0, 6.258], [4.278, 10.821, 7.272], [2.099, 8.471, 0.379], [2.402, 8.717, 5.907], [11.581, 2.055, 1.259], [2.162, 11.843, 0.855], [5.674, 3.05, 11.69], [8.595, 2.27, 0.321], [1.809, 10.331, 9.654], [7.363, 8.787, 6.949], [10.0, 4.221, 5.938], [1.741, 7.02, 9.121], [4.739, 8.119, 8.862], [7.566, 0.588, 4.08], [0.016, 8.322, 3.001], [10.58, 9.346, 9.545], [1.533, 0.691, 7.14], [11.682, 5.261, 11.328], [3.416, 4.687, 5.257]], "O": [[2.566, 6.039, 2.077], [10.457, 0.812, 4.901], [8.828, 6.918, 3.141], [5.694, 7.606, 3.588], [7.92, 8.127, 9.828], [9.184, 3.727, 3.037], [8.388, 9.595, 4.02], [10.553, 8.047, 0.283], [4.746, 11.656, 10.313], [4.939, 6.919, 0.553], [9.42, 6.095, 8.524], [6.012, 0.499, 1.543], [6.77, 3.201, 5.274], [6.409, 4.944, 9.234], [8.585, 5.423, 0.138], [5.052, 10.75, 4.323], [10.805, 10.936, 1.813], [11.628, 5.115, 2.502], [7.117, 2.275, 9.345], [2.894, 2.781, 1.928], [3.486, 5.02, 10.537], [2.48, 2.503, 10.13], [1.534, 11.306, 3.657], [0.567, 6.182, 5.378], [10.661, 0.963, 9.495], [6.041, 4.724, 2.472], [3.651, 1.223, 4.871], [4.372, 10.013, 1.658], [7.865, 9.196, 1.215], [0.847, 2.529, 4.712], [7.893, 11.35, 10.439], [0.955, 4.229, 7.641], [10.675, 9.945, 6.511], [10.024, 7.276, 5.863], [9.082, 1.952, 6.986], [7.495, 11.601, 7.252]], "Y": [[11.062, 5.621, 7.116], [7.557, 3.817, 10.871], [0.164, 8.409, 5.187], [8.847, 2.384, 4.77], [2.803, 2.694, 6.258], [1.39, 4.721, 9.81], [0.557, 6.789, 1.316], [10.344, 3.907, 1.095], [1.707, 1.982, 0.262], [9.435, 8.455, 7.816], [0.605, 8.538, 10.443], [0.948, 10.105, 1.919], [6.594, 6.974, 8.376], [4.741, 3.419, 9.524], [8.887, 11.104, 5.497], [6.723, 10.655, 2.803], [2.891, 9.142, 8.121], [8.889, 9.479, 11.078], [3.293, 10.443, 11.558], [3.643, 7.141, 10.562], [6.346, 0.873, 11.313], [9.915, 6.458, 10.679], [10.239, 5.515, 4.088], [7.876, 7.601, 5.104], [5.561, 4.976, 4.67], [0.004, 1.017, 3.314], [8.582, 0.883, 8.761], [3.167, 0.614, 8.783], [3.818, 7.942, 2.084], [2.57, 11.287, 5.645], [9.794, 8.914, 2.388]]}}, "run_times": ["melt and quench on the learned potential PET-MAD-S 1.6 (with VASP's single points, to correct its pressure), 6 runs (100 to 102 atoms): 3,888 to 6,386 s each on 4 vCPUs (AMD EPYC, Intel Xeon).", "r²SCAN+rVV10 relaxation in VASP, 6 runs (100 to 102 atoms): 418 to 2,338 s each on 16 vCPUs (AMD EPYC, Intel Xeon).", "r²SCAN response to a field in VASP, 4 runs (100 to 102 atoms): 3,455 to 3,855 s each on 16 vCPUs (AMD EPYC, Intel Xeon).", "r²SCAN+rVV10 force constants in VASP, 4 runs (100 to 102 atoms): 683 to 1,527 s each on 16 vCPUs (AMD EPYC, Intel Xeon).", "r²SCAN+rVV10 elastic constants in VASP, with no result: 1,825 s on 16 vCPUs (Intel Xeon).", "HSE06 levels in VASP, 4 runs (100 to 102 atoms): 303 to 659 s each on 16 vCPUs (AMD EPYC).", "r²SCAN optical spectrum in VASP, 4 runs (100 to 102 atoms): 1,145 to 2,679 s each on 16 vCPUs (AMD EPYC).", "r²SCAN+rVV10 elastic constants in VASP, 5 runs (100 to 102 atoms): 980 to 1,911 s each on 16 vCPUs (AMD EPYC, Intel Xeon)."]}